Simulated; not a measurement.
{"formula": "ZrO2", "space_group": "P4_2/nmc", "property": "cell", "units": {"volume": "Å³ per atom", "a": "Å", "c": "Å"}, "notes": ["A calculated cell leaves out zero-point and thermal expansion, unless its method names them.", "The starting structure is a calculated one from the Materials Project, with 6 atoms in the primitive cell.", "A method without structure_from relaxed the crystal itself. Its time sums all of its runs on this crystal, with any search of magnetic orders. A method with structure_from starts from that ground state, whose runs its time leaves out, and so does one with relaxed_again_from, which then relaxes the crystal by its own method. Runs on elements and free atoms, which many crystals share, are mostly left out too. Machines differ, so like runs' times can differ severalfold. K-points are counted before symmetry."], "calculated": {"the local density approximation": [{"method": "LDA", "program": "dft", "values": {"volume": 10.78, "a": 3.557, "c": 5.112}, "vCPU_hours": 0.016, "longest_run": "LDA single point (6 atoms, 576 k-points): 5 s on 4 vCPUs (Intel Xeon)"}], "GGAs": [{"method": "BLYP", "program": "dft", "values": {"volume": 11.98, "a": 3.655, "c": 5.378}, "vCPU_hours": 0.017, "longest_run": "BLYP relaxation (6 atoms, 150 k-points, 9 steps): 5 s on 4 vCPUs (AMD EPYC)"}, {"method": "PBE", "program": "dft", "values": {"volume": 11.54, "a": 3.621, "c": 5.283}, "vCPU_hours": 0.011, "longest_run": "PBE relaxation (6 atoms, 150 k-points, 6 steps): 3 s on 4 vCPUs (AMD EPYC)"}, {"method": "PBEsol", "program": "dft", "values": {"volume": 11.09, "a": 3.584, "c": 5.179}, "vCPU_hours": 0.012, "longest_run": "PBEsol relaxation (6 atoms, 150 k-points, 6 steps): 3 s on 4 vCPUs (AMD EPYC)"}, {"method": "revPBE", "program": "dft", "values": {"volume": 11.8, "a": 3.638, "c": 5.346}, "vCPU_hours": 0.013, "longest_run": "revPBE relaxation (6 atoms, 150 k-points, 7 steps): 4 s on 4 vCPUs (AMD EPYC)"}, {"method": "RPBE", "program": "dft", "values": {"volume": 11.9, "a": 3.645, "c": 5.373}, "vCPU_hours": 0.018, "longest_run": "RPBE single point (6 atoms, 490 k-points): 5 s on 4 vCPUs (Intel Xeon)"}], "GGAs with dispersion forces": [{"method": "PBE+D3", "program": "dft", "values": {"volume": 11.29, "a": 3.601, "c": 5.223}, "vCPU_hours": 0.012, "longest_run": "PBE+D3 relaxation (6 atoms, 150 k-points, 6 steps): 3 s on 4 vCPUs (AMD EPYC)"}, {"method": "revPBE+D3", "program": "dft", "values": {"volume": 11.28, "a": 3.599, "c": 5.222}, "vCPU_hours": 0.013, "longest_run": "revPBE+D3 relaxation (6 atoms, 150 k-points, 6 steps): 3 s on 4 vCPUs (AMD EPYC)"}], "meta-GGAs": [{"method": "r²SCAN", "program": "dft", "values": {"volume": 11.3, "a": 3.601, "c": 5.228}, "vCPU_hours": 0.03, "longest_run": "r²SCAN relaxation (6 atoms, 150 k-points, 6 steps): 12 s on 4 vCPUs (Intel Xeon)"}, {"method": "r²SCAN+D3", "program": "dft", "values": {"volume": 11.19, "a": 3.593, "c": 5.202}, "vCPU_hours": 0.028, "longest_run": "r²SCAN+D3 single point (6 atoms, 576 k-points): 7 s on 4 vCPUs (Intel Xeon)"}, {"method": "r²SCAN+D4", "program": "dft", "values": {"volume": 11.22, "a": 3.595, "c": 5.212}, "vCPU_hours": 0.026, "longest_run": "r²SCAN+D4 single point (6 atoms, 576 k-points): 8 s on 4 vCPUs (Intel Xeon)"}, {"method": "r²SCAN+rVV10", "program": "dft", "values": {"volume": 11.2, "a": 3.594, "c": 5.202}, "vCPU_hours": 0.028, "longest_run": "r²SCAN+rVV10 relaxation (6 atoms, 150 k-points, 6 steps): 8 s on 4 vCPUs (AMD EPYC)"}], "hybrid functionals": [{"method": "B3LYP", "program": "dft", "values": {"volume": 11.56, "a": 3.621, "c": 5.287}, "vCPU_hours": 0.19, "longest_run": "B3LYP relaxation (6 atoms, 75 k-points, 6 steps): 26 s on 16 vCPUs (AMD EPYC)"}, {"method": "HSE06", "program": "dft", "values": {"volume": 11.17, "a": 3.589, "c": 5.203}, "vCPU_hours": 0.22, "longest_run": "HSE06 relaxation (6 atoms, 75 k-points, 5 steps): 34 s on 16 vCPUs (AMD EPYC)"}, {"method": "HSE06+D3", "program": "dft", "values": {"volume": 10.87, "a": 3.564, "c": 5.133}, "vCPU_hours": 0.39, "longest_run": "HSE06+D3 relaxation (6 atoms, 75 k-points, 8 steps): 53 s on 16 vCPUs (AMD EPYC)"}, {"method": "HSEsol", "program": "dft", "values": {"volume": 10.87, "a": 3.565, "c": 5.133}, "vCPU_hours": 0.49, "longest_run": "HSEsol relaxation (6 atoms, 75 k-points, 6 steps): 91 s on 16 vCPUs (AMD EPYC)"}, {"method": "PBE0", "program": "dft", "values": {"volume": 11.17, "a": 3.59, "c": 5.203}, "vCPU_hours": 0.16, "longest_run": "PBE0 relaxation (6 atoms, 75 k-points, 5 steps): 20 s on 16 vCPUs (Intel Xeon)"}, {"method": "r²SCAN0", "program": "dft", "values": {"volume": 11.07, "a": 3.581, "c": 5.18}, "vCPU_hours": 0.24, "longest_run": "r²SCAN0 relaxation (6 atoms, 75 k-points, 6 steps): 38 s on 16 vCPUs (AMD EPYC)"}, {"method": "r²SCANh", "program": "dft", "values": {"volume": 11.21, "a": 3.593, "c": 5.209}, "vCPU_hours": 0.24, "longest_run": "r²SCANh relaxation (6 atoms, 75 k-points, 6 steps): 34 s on 16 vCPUs (AMD EPYC)"}]}}